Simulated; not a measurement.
{"material": "amorphous Ti₆₂N₂₆Zn₁₂", "family": "amorphous metals", "design": {"base": "Ti", "second": "Zn", "second_percent": 12, "third": "N", "third_percent": 26, "fourth": null, "fourth_percent": 0}, "nominal_atomic_percent": {"N": 26.0, "Ti": 62.0, "Zn": 12.0}, "method": "One cell of this glass, which learned potentials quenched from the melt and DFT then relaxed. One cell's values scatter about the glass's. Where there is nitrogen, springs keep its atoms from pairing while a cell is hot, so a real melt might lose that nitrogen as gas. So fast a quench leaves more disorder than a real glass has, and the composition may really crystallise or unmix. VASP then calculated the cells in r²SCAN at one k-point, without spin. A cell counts as relaxed if no force is over 0.15 eV/Å. For the moduli, our DFT code relaxed the atoms of this cell further, to a tolerance of 0.01 eV/Å, in r²SCAN at one k-point, at VASP's volume and with spin treated as in VASP. No atom moved by more than 0.06 Å. Our DFT code then relaxed the atoms again under each of six strains, at ±1%. A cell gives no moduli if an atom then moves by over 0.15 Å. One k-point is coarse for a metal, so a finer mesh could move the moduli either way. The moduli are Voigt's averages, an upper bound. Neighbours are counted within the mean of their solid-angle shells (but within 0.4 Å of the sum of their covalent radii for a pair with N), and their means are over the atoms. The mean bond length averages each kind of bond's median. The formation energy is from the elements' crystals and molecules, whose runs had their own cutoff and k-meshes, with no correction.", "check_against_measurements": {"summary": "Against measurements on amorphous metals, this method's mean error, and its root-mean-square error in a change, were: density 3% high and 9% (31 cases); Young's modulus 9% low and 17% (58 cases, and 2 with no value). Over amorphous materials of all sorts, they were 1% high and 2% for 50 bond lengths, and 1% high and 13% for 53 coordination numbers. No formation energy or thermal conductivity was compared. Magnetisations were compared almost only for alloys rich in Fe, Co and Ni. The spins start parallel, so a dilute alloy can keep a moment here and really be no ferromagnet, as Co₄₅Y₅₅ did, with 0.12 T. Moduli for which DFT relaxed the atoms under strain, as here, weren't compared with measurements. In those that were, a learned potential proposed how the atoms shift, which relaxes them less fully, and so gives stiffer values. So this record's method is probably further below measured moduli, on average, than that comparison shows.", "properties": {"density": {"bar": "missed, with an error in a change of 9%, against a bar of 5.5% and 80% for predicting no change", "least_change_taken_as_resolved": "10%"}, "Young's modulus": {"bar": "unchecked", "least_change_taken_as_resolved": "22%"}}}, "atoms_in_the_cell": {"N": 26, "Ti": 62, "Zn": 12}, "density_g_per_cm3": 5.067, "youngs_modulus_gpa": 148.09, "mean_coordination": 10.82, "mean_bond_length_angstrom": 2.673, "formation_energy_ev_per_atom": -0.896, "bulk_modulus_gpa": 130.621, "shear_modulus_gpa": 56.478, "failures": [], "structure_from_the_learned_potential": {"cubic_cell_side_angstrom": 11.038, "positions_angstrom": {"N": [[6.128, 4.612, 8.238], [4.04, 3.421, 10.283], [2.924, 10.992, 9.214], [2.237, 7.256, 7.521], [6.384, 8.343, 0.216], [2.721, 3.484, 6.928], [6.813, 7.897, 3.136], [2.114, 0.99, 5.81], [0.485, 10.422, 10.81], [6.401, 2.5, 2.558], [3.836, 6.314, 0.243], [7.496, 2.345, 8.543], [9.189, 9.076, 9.635], [10.759, 0.741, 7.545], [3.919, 9.029, 1.297], [7.182, 5.231, 3.249], [6.141, 10.486, 2.653], [3.902, 3.078, 3.371], [7.499, 10.66, 0.277], [6.369, 4.775, 0.384], [1.483, 7.885, 0.172], [0.41, 7.036, 5.639], [9.2, 6.624, 4.39], [1.55, 5.705, 2.111], [4.981, 8.619, 8.368], [1.331, 4.931, 10.17]], "Ti": [[9.453, 10.705, 10.81], [2.278, 7.962, 5.448], [7.43, 0.895, 1.918], [7.239, 0.65, 7.412], [4.911, 10.649, 8.95], [10.885, 5.009, 8.784], [0.543, 0.62, 1.253], [0.843, 10.549, 6.381], [9.786, 2.1, 2.958], [0.35, 7.871, 7.466], [7.314, 9.954, 4.332], [3.191, 10.578, 4.959], [2.485, 2.349, 2.229], [2.493, 9.683, 10.9], [7.499, 3.699, 6.941], [5.359, 8.823, 6.416], [8.916, 4.518, 4.24], [2.205, 6.71, 9.596], [9.69, 10.763, 3.296], [2.6, 3.823, 8.874], [9.631, 1.117, 5.817], [7.057, 6.776, 4.722], [5.694, 3.953, 3.886], [9.625, 6.176, 6.326], [3.026, 2.669, 5.106], [2.78, 7.384, 1.568], [7.208, 9.295, 9.622], [7.291, 6.602, 10.981], [5.378, 2.691, 8.798], [5.358, 10.344, 0.733], [10.05, 8.561, 4.944], [2.811, 9.197, 8.085], [0.373, 6.286, 0.589], [0.943, 1.047, 4.094], [0.148, 4.073, 2.139], [0.563, 3.036, 10.673], [8.624, 6.653, 2.482], [1.675, 5.415, 6.492], [4.69, 7.95, 10.312], [4.099, 6.866, 7.669], [0.064, 8.672, 10.054], [0.986, 2.296, 6.993], [2.744, 4.623, 0.565], [7.484, 4.043, 9.747], [5.016, 1.209, 3.25], [5.372, 2.997, 0.771], [0.959, 0.429, 9.183], [4.896, 8.928, 3.201], [7.523, 9.07, 1.666], [4.955, 5.199, 9.954], [3.337, 1.525, 10.582], [2.952, 4.929, 3.376], [0.282, 6.38, 3.736], [4.548, 4.423, 6.847], [5.656, 6.104, 1.968], [7.025, 1.144, 10.143], [3.285, 1.182, 7.551], [9.53, 10.149, 7.917], [9.496, 1.946, 8.62], [9.088, 7.103, 9.071], [7.661, 3.919, 1.798], [6.688, 6.532, 8.088]], "Zn": [[4.421, 6.421, 4.957], [0.523, 3.696, 4.612], [5.45, 0.093, 5.704], [9.235, 2.318, 0.347], [7.555, 1.914, 4.601], [5.519, 2.334, 5.963], [10.02, 3.724, 6.584], [9.445, 4.89, 0.071], [1.197, 9.416, 3.453], [10.299, 8.563, 1.925], [2.959, 10.825, 2.228], [7.97, 8.464, 6.699]]}}, "structure_relaxed_by_dft": {"cubic_cell_side_angstrom": 11.049, "positions_angstrom": {"N": [[6.129, 4.605, 8.243], [4.028, 3.459, 10.324], [2.913, 10.993, 9.221], [2.206, 7.261, 7.536], [6.382, 8.331, 0.177], [2.743, 3.465, 6.877], [6.86, 7.909, 3.163], [2.121, 0.999, 5.797], [0.49, 10.452, 10.821], [6.512, 2.469, 2.631], [3.711, 6.364, 0.075], [7.493, 2.355, 8.576], [9.154, 9.068, 9.672], [10.786, 0.758, 7.534], [3.879, 9.022, 1.281], [7.27, 5.236, 3.291], [6.122, 10.456, 2.61], [4.045, 3.047, 3.187], [7.456, 10.652, 0.261], [6.283, 4.865, 0.427], [1.437, 7.89, 0.194], [0.436, 7.01, 5.664], [9.269, 6.636, 4.409], [1.569, 5.698, 2.094], [5.028, 8.646, 8.382], [1.306, 4.967, 10.124]], "Ti": [[9.432, 10.738, 10.808], [2.31, 7.94, 5.489], [7.429, 0.858, 1.917], [7.241, 0.659, 7.439], [4.895, 10.677, 8.95], [10.829, 5.023, 8.782], [0.441, 0.631, 1.283], [0.858, 10.559, 6.378], [9.742, 2.141, 3.031], [0.325, 7.899, 7.51], [7.249, 9.794, 4.262], [3.204, 10.577, 4.984], [2.506, 2.275, 2.148], [2.458, 9.685, 10.909], [7.555, 3.69, 6.962], [5.405, 8.804, 6.414], [8.976, 4.557, 4.226], [2.186, 6.746, 9.602], [9.645, 10.796, 3.391], [2.591, 3.827, 8.84], [9.67, 1.191, 5.871], [7.159, 6.794, 4.79], [5.785, 3.94, 3.929], [9.65, 6.154, 6.335], [3.096, 2.66, 5.001], [2.783, 7.331, 1.53], [7.172, 9.288, 9.548], [7.289, 6.573, 10.93], [5.343, 2.707, 8.832], [5.34, 10.308, 0.702], [10.155, 8.543, 4.981], [2.804, 9.198, 8.098], [0.341, 6.28, 0.613], [0.955, 1.068, 4.061], [0.196, 4.059, 2.1], [0.526, 3.053, 10.624], [8.692, 6.675, 2.493], [1.616, 5.404, 6.497], [4.675, 7.964, 10.283], [4.08, 6.895, 7.63], [11.027, 8.681, 10.146], [1.016, 2.306, 6.985], [2.699, 4.629, 0.521], [7.462, 4.05, 9.775], [5.041, 1.143, 3.274], [5.082, 3.255, 1.129], [0.936, 0.424, 9.196], [4.867, 8.924, 3.168], [7.54, 9.046, 1.602], [4.901, 5.22, 9.938], [3.344, 1.571, 10.547], [3.094, 4.874, 3.267], [0.341, 6.361, 3.741], [4.558, 4.423, 6.819], [5.78, 6.168, 2.142], [6.997, 1.12, 10.142], [3.32, 1.234, 7.548], [9.564, 10.197, 7.96], [9.493, 1.952, 8.628], [9.086, 7.162, 8.984], [7.608, 3.956, 1.752], [6.687, 6.508, 8.061]], "Zn": [[4.476, 6.438, 4.911], [0.57, 3.699, 4.578], [5.489, 0.071, 5.69], [9.229, 2.332, 0.375], [7.523, 1.736, 4.618], [5.55, 2.324, 6.0], [10.087, 3.732, 6.553], [9.432, 4.873, 0.098], [1.196, 9.443, 3.52], [10.352, 8.657, 2.001], [2.924, 10.791, 2.244], [8.006, 8.504, 6.737]]}}, "run_times": ["tight r²SCAN relaxation in our DFT code, 6 runs (100 atoms): 33 to 120 s each on 16 vCPUs (AMD EPYC, Intel Xeon).", "r²SCAN relaxations in our DFT code at a strain of each sign, 27 runs (100 atoms): 54 to 164 s each on 16 vCPUs (AMD EPYC, Intel Xeon)."]}